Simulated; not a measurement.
{"material": "amorphous SiO₂/largely crystalline HfO₂ with an oxide layer of 50% Tc and 50% Y, at 3.6×10¹⁴ cations/cm²", "family": "thinner and thicker dipole layers between amorphous silica and largely crystalline hafnia", "design": {"dopant": "Tc", "codopant": "Y", "share": 50, "cations": 4}, "added_cations_1e14_per_cm2": {"Tc": 1.81, "Y": 1.81}, "method": "Learned potentials made this structure. NEP89 quenched the two films, and PET-MAD relaxed them, and then, with every mass set to 25 u, melted the middle of the stack at 5000 K, held it at 3200 K for 4.5 ps, cooled it to 1400 K in 9 ps and then to 100 K, and relaxed it. r²SCAN at 500 eV (PAW, Γ point, dipole correction) then relaxed it for up to 12 steps, towards 0.12 eV/Å. Atoms tagged 0 stayed where the potentials put them, and those tagged 2 moved as one body. The undoped stacks' and crystalline oxides' values were calculated beforehand in the DFT code, with the same PAW files. A threshold shift is the vacuum step of a blank, which is the same stack with a layer of HfO₂, less this stack's. In trials with Tc alone, at eight cations a cell, no chain of bonds joined the silica to the hafnia in 8 of 11 cells. The shift of such a cell is that of two separate faces with the oxide between them, and not of a bonded gate stack. The blank's layer has as many cations as this one. What HSE06 adds to the blank is taken from a blank with eight. No cell was tested for whether bonds still join the silica to the hafnia.", "check_against_measurements": "At this dose the method failed its check. With La, Al and Y, mean shifts from the blank were 0.165 V off, where predicting no shift gives 0.166, though the three came out in the measured order. From the stack with no layer, which wasn't the check's zero, they were 0.05 V off. The measured values were interpolated or scaled from other doses, and the other elements and quantities are unchecked at this one. No measured shift was compared for Tc. Measured with Y alone, in other stacks: −0.14 V for 0.1 nm of its oxide, and −0.22 V for 0.7 nm (Zheng et al., IEEE Transactions on Electron Devices, 2022).", "limits": "There is no silicon channel, gate metal or fixed charge, and the layer was put at the interface by hand. The potentials have no explicit long-range electrostatics. PET-MAD's energies favour large dipoles more than r²SCAN's do, so it probably exaggerates differences between layers. The slab's free faces can set its gap. The melt's height is fixed by an assumed volume for each oxide, which the added thickness mostly repeats.", "note": "This is one small glass. Its step scatters from glass to glass by 0.6 to 1.2 V, depending on the layer, so only the mean of many is a prediction. A state's shares are as the DFT code divides it among the atoms, and another division would give other shares.", "zero_of_the_shifts": "The blank only adds HfO₂ to HfO₂, which should shift nothing, yet its vacuum step lies 0.21 ± 0.05 V from that of the stack with no layer, for an unknown cause. So the zero of these shifts is unsure by about that much, and those from the blank were mostly more negative than the measured ones.", "threshold_shift_of_all_cells_V": {"mean": -0.266, "standard_error": 0.083, "cells": 114, "mean_from_the_stack_with_no_layer": -0.044}, "r2SCAN": {"vacuum_step_hafnia_less_silica_eV": -1.085, "slab_gap_eV": 1.198, "highest_filled_state_shares": {"O": 0.94, "Si": 0.0, "Hf": 0.04, "Y": 0.01, "Tc": 0.0}, "lowest_empty_state_shares": {"O": 0.5, "Si": 0.01, "Hf": 0.01, "Y": 0.0, "Tc": 0.48}, "threshold_shift_V": -0.528, "largest_force_left_eV_per_angstrom": 0.118, "dopants": {"Tc": {"effective_coordination_number": 3.89, "oxygen_bond_angstrom": 1.709, "share_of_its_oxygens_on_Si": 0.12, "share_of_its_oxygens_on_Hf": 0.12}, "Y": {"effective_coordination_number": 6.24, "oxygen_bond_angstrom": 2.33, "share_of_its_oxygens_on_Si": 0.0, "share_of_its_oxygens_on_Hf": 0.85}}, "Si_O_Si_bridges": 43, "oxygens_on_one_Si": 9, "O_O_bonds": 0}, "structure_from_the_learned_potentials": {"cell_angstrom": [10.5, 10.5, 29.0], "elements": "O O O O O O Si O O O O Si O Si O O O O O O Si Si O O O Si O O Si Si O O Si O O O Si Si O O O Si O Si O Si O O O O O Si Si Si O O Si Si O Si O Si O Si O O O Si O O O Si O Hf Hf O O Hf O Hf Hf O O Hf O O Hf O O O O O Hf Hf Hf O O O O O O Hf O Hf O O O Hf O Hf O Hf Hf Hf O O Hf O O O O O O Hf O O O O O O O O Hf O O O Hf Hf O O Hf Hf O O O Y O O O O O Tc O O O O Tc Y", "tags": "01110010100100101010101110010100001011001011010001100111001001001101110112221122112222222111111122212222122211122111112121111222112112212122211111111111111111", "positions_angstrom": [[5.513, 0.102, 5.669], [9.694, 0.592, 9.921], [0.018, 6.532, 12.205], [6.12, 6.948, 10.496], [1.048, 9.253, 6.433], [4.401, 6.578, 8.557], [4.292, 3.864, 9.713], [0.268, 1.223, 5.628], [5.562, 0.95, 12.567], [9.171, 1.807, 7.614], [7.974, 6.078, 5.5], [7.11, 4.291, 16.274], [6.774, 4.021, 6.478], [9.333, 6.546, 8.242], [7.08, 4.915, 17.846], [2.059, 8.61, 8.746], [9.542, 8.867, 11.28], [5.366, 3.629, 8.56], [9.38, 6.645, 9.848], [2.837, 3.448, 9.12], [5.128, 7.686, 9.487], [8.251, 4.642, 6.278], [4.507, 4.287, 11.15], [8.021, 6.911, 12.184], [1.899, 9.941, 15.514], [6.03, 10.327, 8.683], [4.247, 4.987, 6.515], [6.383, 0.403, 10.124], [10.263, 1.562, 8.766], [2.523, 8.504, 10.271], [8.074, 7.434, 7.687], [4.642, 2.486, 6.261], [9.298, 1.867, 5.994], [9.106, 3.44, 5.556], [0.281, 0.453, 12.389], [2.879, 0.58, 6.168], [6.659, 0.162, 11.703], [1.48, 5.963, 11.843], [4.71, 0.629, 8.142], [7.489, 8.835, 5.573], [3.901, 4.67, 18.142], [4.408, 0.924, 6.552], [2.161, 7.057, 10.9], [1.861, 0.544, 11.96], [7.22, 0.104, 7.63], [4.456, 0.677, 13.742], [5.75, 8.758, 8.446], [9.016, 5.047, 7.668], [2.831, 7.26, 6.612], [2.086, 1.945, 11.173], [1.904, 9.781, 10.958], [1.318, 0.357, 6.548], [1.547, 7.996, 7.339], [1.653, 3.205, 10.258], [2.244, 5.831, 13.311], [1.418, 4.524, 11.155], [7.268, 7.373, 6.253], [4.265, 6.544, 6.935], [6.584, 9.088, 11.93], [5.257, 3.793, 6.947], [1.049, 0.831, 8.085], [6.516, 7.484, 11.983], [5.643, 7.14, 6.293], [7.098, 10.354, 6.018], [4.201, 1.926, 14.744], [4.124, 8.576, 10.385], [0.276, 7.023, 7.621], [9.563, 10.489, 11.418], [5.59, 7.165, 13.233], [0.282, 2.932, 9.456], [8.124, 0.929, 5.356], [9.353, 7.264, 11.353], [2.137, 1.88, 19.578], [0.405, 1.835, 23.213], [0.406, 7.09, 23.212], [5.658, 2.988, 23.635], [0.003, 5.039, 14.822], [5.636, 3.486, 18.599], [9.159, 8.239, 23.636], [9.156, 9.675, 22.108], [0.483, 0.42, 19.444], [9.011, 10.169, 19.805], [2.15, 8.237, 23.638], [7.405, 7.091, 23.217], [7.405, 0.585, 21.627], [3.904, 0.585, 21.625], [2.155, 4.424, 22.115], [5.656, 8.239, 23.644], [9.156, 5.797, 23.585], [5.472, 2.006, 19.968], [9.833, 0.552, 15.754], [5.686, 5.013, 19.994], [5.994, 7.308, 15.172], [5.085, 1.16, 16.367], [5.691, 8.81, 17.847], [9.345, 7.299, 20.054], [7.409, 3.312, 21.82], [3.905, 5.837, 21.63], [0.408, 5.828, 21.632], [4.044, 10.208, 17.633], [0.407, 3.302, 21.823], [3.905, 7.088, 23.216], [5.652, 0.547, 23.582], [2.154, 9.672, 22.106], [0.599, 4.43, 17.947], [0.405, 8.552, 21.813], [2.158, 5.795, 23.586], [5.657, 4.428, 22.111], [6.575, 5.43, 15.31], [3.867, 0.718, 19.51], [2.112, 4.637, 20.015], [5.655, 9.676, 22.112], [9.159, 4.426, 22.114], [7.708, 6.113, 19.526], [4.552, 7.752, 16.375], [9.151, 4.561, 19.955], [2.273, 3.381, 18.257], [10.096, 1.93, 18.571], [2.153, 2.984, 23.643], [6.051, 3.044, 16.514], [3.906, 3.31, 21.826], [9.309, 6.251, 17.925], [4.317, 7.763, 18.903], [3.691, 6.061, 19.566], [4.085, 2.178, 17.884], [9.154, 0.545, 23.58], [3.906, 8.559, 21.827], [0.405, 0.578, 21.628], [7.069, 7.863, 18.932], [5.62, 9.95, 19.91], [7.404, 5.838, 21.632], [7.553, 2.598, 18.8], [0.275, 5.96, 19.453], [9.156, 2.987, 23.64], [5.654, 5.797, 23.584], [5.13, 10.174, 14.867], [7.406, 1.841, 23.209], [9.226, 3.588, 18.056], [7.404, 8.559, 21.826], [2.154, 0.542, 23.579], [3.904, 1.837, 23.211], [7.217, 0.779, 19.523], [0.483, 9.51, 17.986], [2.447, 4.343, 15.814], [6.626, 0.23, 17.603], [9.027, 8.441, 17.963], [8.188, 0.581, 12.043], [2.293, 9.871, 19.939], [1.182, 1.918, 14.244], [1.594, 1.863, 16.914], [1.902, 6.964, 18.91], [1.575, 5.54, 14.992], [3.054, 0.269, 13.007], [7.208, 8.296, 16.375], [8.579, 3.666, 16.158], [1.584, 6.988, 15.917], [0.978, 0.912, 15.578], [2.484, 8.57, 17.518]]}, "structure_after_r2SCAN": {"cell_angstrom": [10.5, 10.5, 29.0], "elements": "O O O O O O Si O O O O Si O Si O O O O O O Si Si O O O Si O O Si Si O O Si O O O Si Si O O O Si O Si O Si O O O O O Si Si Si O O Si Si O Si O Si O Si O O O Si O O O Si O Hf Hf O O Hf O Hf Hf O O Hf O O Hf O O O O O Hf Hf Hf O O O O O O Hf O Hf O O O Hf O Hf O Hf Hf Hf O O Hf O O O O O O Hf O O O O O O O O Hf O O O Hf Hf O O Hf Hf O O O Y O O O O O Tc O O O O Tc Y", "tags": "01110010100100101010101110010100001011001011010001100111001001001101110112221122112222222111111122212222122211122111112121111222112112212122211111111111111111", "positions_angstrom": [[5.513, 0.102, 5.669], [9.689, 0.59, 9.917], [-0.034, 6.537, 12.191], [6.073, 6.934, 10.52], [1.048, 9.253, 6.433], [4.401, 6.578, 8.557], [4.289, 3.884, 9.707], [0.268, 1.223, 5.628], [5.532, 0.847, 12.621], [9.171, 1.807, 7.614], [7.974, 6.078, 5.5], [6.536, 4.577, 16.352], [6.774, 4.021, 6.478], [9.333, 6.546, 8.242], [6.525, 5.101, 17.962], [2.059, 8.61, 8.746], [9.5, 8.866, 11.289], [5.366, 3.629, 8.56], [9.352, 6.654, 9.845], [2.837, 3.448, 9.12], [5.118, 7.691, 9.494], [8.251, 4.642, 6.278], [4.489, 4.34, 11.135], [7.969, 6.886, 12.192], [1.527, 10.205, 15.564], [6.03, 10.327, 8.683], [4.247, 4.987, 6.515], [6.351, 0.42, 10.127], [10.263, 1.562, 8.766], [2.513, 8.528, 10.274], [8.074, 7.434, 7.687], [4.642, 2.486, 6.261], [9.298, 1.867, 5.994], [9.106, 3.44, 5.556], [0.255, 0.438, 12.391], [2.879, 0.58, 6.168], [6.645, 0.147, 11.7], [1.436, 5.988, 11.845], [4.71, 0.629, 8.142], [7.489, 8.835, 5.573], [3.377, 4.822, 18.253], [4.408, 0.924, 6.552], [2.141, 7.105, 10.947], [1.828, 0.554, 11.951], [7.22, 0.104, 7.63], [4.392, 0.589, 13.762], [5.75, 8.758, 8.446], [9.016, 5.047, 7.668], [2.831, 7.26, 6.612], [2.072, 1.969, 11.196], [1.883, 9.824, 10.913], [1.318, 0.357, 6.548], [1.547, 7.996, 7.339], [1.65, 3.22, 10.263], [2.114, 5.855, 13.366], [1.415, 4.56, 11.133], [7.268, 7.373, 6.253], [4.265, 6.544, 6.935], [6.634, 9.071, 11.866], [5.257, 3.793, 6.947], [1.049, 0.831, 8.085], [6.467, 7.48, 12.011], [5.643, 7.14, 6.293], [7.098, 10.354, 6.018], [4.113, 1.884, 14.693], [4.112, 8.599, 10.376], [0.276, 7.023, 7.621], [9.534, 10.488, 11.413], [5.483, 7.288, 13.235], [0.281, 2.932, 9.459], [8.124, 0.929, 5.356], [9.288, 7.264, 11.354], [1.605, 2.035, 19.596], [-0.134, 2.004, 23.307], [-0.134, 7.259, 23.305], [5.118, 3.157, 23.729], [-0.238, 5.072, 14.759], [5.118, 3.655, 18.694], [8.62, 8.408, 23.73], [8.617, 9.844, 22.201], [-0.06, 0.593, 19.489], [8.485, 10.352, 19.893], [1.611, 8.406, 23.731], [6.866, 7.26, 23.31], [6.865, 0.755, 21.721], [3.365, 0.754, 21.718], [1.616, 4.593, 22.208], [5.116, 8.408, 23.738], [8.616, 5.966, 23.679], [4.947, 2.169, 20.058], [9.514, 0.945, 15.408], [5.145, 5.177, 20.096], [5.492, 7.718, 15.215], [4.676, 1.313, 16.492], [5.169, 8.947, 17.992], [8.838, 7.462, 20.133], [6.869, 3.481, 21.914], [3.366, 6.006, 21.723], [-0.131, 5.997, 21.726], [3.545, 10.368, 17.712], [-0.132, 3.472, 21.916], [3.365, 7.257, 23.31], [5.113, 0.717, 23.675], [1.615, 9.842, 22.2], [0.084, 4.596, 18.018], [-0.134, 8.721, 21.907], [1.619, 5.964, 23.68], [5.118, 4.597, 22.204], [5.989, 5.777, 15.475], [3.336, 0.873, 19.593], [1.575, 4.803, 20.104], [5.116, 9.845, 22.206], [8.62, 4.595, 22.207], [7.176, 6.261, 19.633], [4.033, 7.963, 16.469], [8.63, 4.704, 20.044], [1.75, 3.554, 18.316], [9.592, 2.091, 18.548], [1.614, 3.154, 23.736], [5.52, 3.272, 16.6], [3.366, 3.48, 21.919], [8.76, 6.364, 18.036], [3.758, 7.922, 18.999], [3.15, 6.213, 19.661], [3.602, 2.32, 17.939], [8.615, 0.714, 23.674], [3.367, 8.728, 21.921], [-0.135, 0.748, 21.722], [6.541, 8.016, 19.082], [5.091, 10.117, 19.991], [6.865, 6.007, 21.726], [7.044, 2.768, 18.89], [-0.246, 6.103, 19.553], [8.616, 3.156, 23.734], [5.114, 5.966, 23.678], [4.928, 10.059, 14.92], [6.866, 2.011, 23.303], [8.695, 3.781, 18.096], [6.865, 8.728, 21.919], [1.615, 0.712, 23.672], [3.365, 2.007, 23.304], [6.693, 0.964, 19.628], [-0.05, 9.695, 18.026], [2.154, 4.556, 15.93], [6.132, 0.401, 17.698], [8.512, 8.572, 18.094], [8.165, 0.599, 12.033], [1.755, 10.043, 20.013], [1.147, 2.134, 14.111], [1.118, 2.177, 16.829], [1.362, 7.107, 18.942], [1.293, 5.662, 14.991], [2.986, 0.22, 13.018], [6.72, 8.47, 16.546], [8.014, 3.956, 16.219], [1.189, 7.157, 15.83], [0.675, 1.21, 15.441], [1.971, 8.73, 17.583]]}, "run_times": ["melt and quench of 2 cells with the learned potential PET-MAD, 64 runs (158 atoms): 2,080 to 5,128 s each on 4 vCPUs (AMD EPYC, Intel Xeon).", "r²SCAN relaxation, 128 runs (158 atoms): 125 to 677 s each on 16 vCPUs (AMD EPYC, Intel Xeon).", "HSE06 single point, 3 runs (158 atoms): 720 to 1,061 s each on 16 vCPUs (AMD EPYC)."]}